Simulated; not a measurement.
{"material": "amorphous Si₂₃Ge₁₄Se₆₃", "nominal_atomic_percent": {"Ge": 14.0, "Se": 63.0, "Si": 23.0}, "how_its_cells_were_made": "A learned potential (a NEP) cooled 6 melts of about 100 atoms (starting temperature 1200 K) at 0.7 K/ps, under 0.3 GPa, and another, PET-MAD, annealed them. VASP, in r²SCAN+rVV10 without spin, then relaxed each glass's atoms and volume at 0 K. The melts were cooled under a load, which was chosen to bring six trial glasses near their measured densities. So fast a quench leaves more disorder than a real glass has, and the composition may really crystallise or unmix.", "cells": 6, "density": {"method": "The volume that VASP's r²SCAN+rVV10 gave after the learned potential's quench.", "known_error": "It was about 4% under the measured density in 32 chalcogenide glasses and films.", "g_per_cm3": 3.58}, "thermal_conductivity": {"method": "Calculated by the harmonic theory of Allen and Feldman, in r²SCAN+rVV10 without spin, by our plane-wave PAW DFT code. That relaxed each cell's atoms again at its volume, to 0.003 eV/Å, and found its force constants by perturbation theory, at 300 eV and Γ. They were interpolated to 4×4×4 wavevectors, with the long-ranged forces of the Born charges. A mode's diffusivity sums its couplings to the others by the heat flux, and we gave that sum's delta function a Gaussian's standard deviation of 0.47 to 0.48 meV, which is four spacings of the lower half of the modes. The modes have Bose–Einstein statistics, and the structure is frozen at every temperature. Anharmonicity, the long free paths of sound waves, any electrons' heat and a film's interfaces are left out.", "known_error": "It usually reads low, and it failed its check on changes. For about 35 chalcogenide glasses and films at room temperature, it gave a median of about 0.75 of the measured value, and 0.6 to 1.15 for eight in ten. Most bulk selenides read about 0.7, as did Ge₂Sb₂Te₅, the best-measured film, while one laboratory's films and two Te-rich glasses mostly read high. It followed the changes among bulk Ge–Ga–Se glasses, but among like tellurides it did worse than assuming none. Other temperatures are unchecked, and many such glasses soften or crystallise below 600 K.", "numerical_tests": "In tests on about ten chalcogenide cells, another k-point moved the value at 300 K by up to 4%, and the recommended 500 eV by about 1% at most. Leaving out the Born charges' forces lowered it by 2 to 6%. VASP's force constants, with our own sum, gave 7% more in one cell. Twice the atoms moved GeSe₂'s by −1 ± 3%.", "cautions": ["Some of these results are doubtful; see the notes after them."], "at_300_k_w_per_m_k": 0.157, "its_standard_error_over_the_cells": 0.005, "by_cell_at_300_k_w_per_m_k": {"1": 0.143, "2": 0.177, "3": 0.165, "4": 0.158, "5": 0.15, "6": 0.148}, "thermal_diffusivity_at_300_k_mm2_per_s": 0.128, "by_temperature_w_per_m_k": {"100 K": 0.133, "150 K": 0.144, "200 K": 0.15, "250 K": 0.154, "300 K": 0.157, "400 K": 0.159, "500 K": 0.161, "600 K": 0.161}, "notes_on_the_results": {"cautions": ["In cell 2, some interpolated modes away from Γ are imaginary, and are left out."]}}, "minimum_thermal_conductivity": {"method": "Cahill and Pohl's formula, for comparison, with the speeds of sound from Voigt's averages of VASP's r²SCAN+rVV10 elastic constants. For those a learned potential proposed how the ions follow a strain.", "known_error": "It reads high. For about 35 chalcogenides, the value at 300 K was a median 1.3 times the measured one, and 1.1 to 2.1 for eight in ten. Such cells' Young's moduli average about 14% under the measured ones, so the speeds are probably a little low.", "longitudinal_and_transverse_speeds_km_per_s": [2.26, 1.21], "at_300_k_w_per_m_k": 0.26, "at_high_temperature_w_per_m_k": 0.26}, "thermodynamics": {"method": "Our harmonic sums over the same r²SCAN+rVV10 modes of our DFT code, at constant volume.", "known_error": "They weren't checked against measurements. They leave out anharmonicity, expansion, the glass transition and the configurational entropy.", "heat_capacity_j_per_g_k": {"100 K": 0.226, "150 K": 0.277, "200 K": 0.309, "250 K": 0.328, "300 K": 0.34, "400 K": 0.355, "500 K": 0.362, "600 K": 0.366}, "vibrational_entropy_at_300_k_j_per_k_and_mole_of_atoms": 36.6, "zero_point_energy_mev_per_atom": 35.7}, "vibrations": {"method": "Our sums over the same harmonic r²SCAN+rVV10 modes and Allen–Feldman diffusivities of our DFT code, with the cells pooled. A participation ratio is 1 where all atoms share a mode's energy equally.", "known_error": "They weren't checked against measurements. In four cells of various glasses, VASP's wavenumbers agreed within about 5 cm⁻¹ (root mean square). So small a cell describes the lowest band poorly, and overstates a localised mode's participation ratio.", "columns": ["per cent of the modes", "their mean diffusivity in mm²/s", "per cent of the conductivity at 300 K", "their mean participation ratio at Γ", "per cent of the infrared intensity at Γ, by the Born charges of every cell"], "by_wavenumber_per_cm": {"0 to 50": [13.6, 0.329, 38.5, 0.39, 0.5], "50 to 100": [20.9, 0.183, 32.5, 0.39, 2.3], "100 to 150": [17.0, 0.107, 15.2, 0.35, 3.7], "150 to 200": [8.9, 0.045, 3.3, 0.17, 5.4], "200 to 250": [12.4, 0.028, 2.7, 0.14, 6.7], "250 to 300": [3.8, 0.013, 0.4, 0.04, 8.5], "300 to 350": [3.3, 0.007, 0.2, 0.04, 5.0], "350 to 400": [4.9, 0.075, 2.4, 0.07, 33.0], "400 to 450": [7.2, 0.068, 3.0, 0.09, 23.2], "450 to 500": [7.1, 0.045, 1.8, 0.1, 11.4], "500 to 550": [0.8, 0.006, 0.0, 0.04, 0.4]}}, "dielectric_response": {"method": "Perturbation theory in r²SCAN+rVV10 by our DFT code, on one shifted k-point, with the ions' part from the harmonic modes at Γ. One soft mode can dominate that part in a cell, so these are medians over every cell.", "known_error": "These weren't checked against measurements, and defect levels in a quenched cell's gap can inflate them. In 99 chalcogenide cells the electronic constant was a median 6% above that of a method in VASP, and the static one 9%. In cell 3, the program warned that the k-points may be too few for this response.", "electronic_dielectric_constant": 5.39, "static_dielectric_constant": 8.04, "mean_born_charges_e": {"Ge": 1.98, "Se": -1.26, "Si": 2.25}}, "run_times": ["r²SCAN+rVV10 relaxation, perturbation theory with a field and Allen–Feldman sums in our DFT code, 6 runs (100 atoms): 826 to 1,059 s each on 16 vCPUs (AMD EPYC)."]}